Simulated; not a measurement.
{"title": "B(CH₃)₃(g) → B(CH₃)₂* + CH₃*, at two neighbouring atoms of a step's edge (bare Si and bare Si) on otherwise H-covered 4H-SiC(000-1) with bilayer steps", "sort": "dissociative adsorption", "process": "epitaxy on 4H-SiC from the vapour, or its doping, pretreatment or contamination", "equation": "B(CH₃)₃(g) → B(CH₃)₂* + CH₃*", "surface": "H-covered 4H-SiC(000-1) with bilayer steps: the face that ends in C, with a strip of the top bilayer, four zigzag chains wide, that runs along ⟨11-20⟩ and repeats every eight. The slab is two atomic layers thinner between the strips. The site is at the edge that ends in atoms with one dangling bond each. At the other edge, a top atom of Si is bonded to the lower terrace, and one of C bears two H. The terraces are far narrower than an off-axis wafer's, and only one of the polytype's two sorts of bilayer is on top. Each dangling bond bears H, except at the reacting site. The site is two neighbouring atoms of a step's edge (Si and Si), which are bare. What it costs to uncover a site isn't counted. In the equation, * marks a group on the surface.", "molecules": ["trimethylborane"], "series": [{"series": "dissociative adsorption, as the face changes (reaction: B(CH₃)₃(g) → B(CH₃)₂* + CH₃*; crystal: 4H-SiC; cover of the other sites: H)", "what_changes": "the face", "here": "(000-1) with bilayer steps, at two neighbouring atoms of a step's edge (bare Si and bare Si)"}, {"series": "dissociative adsorption, as the reaction changes (crystal: 4H-SiC; face: (000-1) with bilayer steps; cover of the other sites: H; at two neighbouring atoms of a step's edge (bare Si and bare Si))", "what_changes": "the reaction", "here": "B(CH₃)₃(g) → B(CH₃)₂* + CH₃*"}, {"series": "dissociative adsorption, as the site changes (reaction: B(CH₃)₃(g) → B(CH₃)₂* + CH₃*; crystal: 4H-SiC; face: (000-1) with bilayer steps; cover of the other sites: H)", "what_changes": "the site", "here": "at two neighbouring atoms of a step's edge (bare Si and bare Si)"}], "method": {"slab": "The slab has 6 atomic layers, and was built at the bulk's r²SCAN+rVV10 lattice constants. Its lowest two layers are held, as is the underside's ending of H. The top's reconstruction and cover were chosen, and weren't tested against others. For this record DFT relaxed all but the 96 held atoms of the slab's 230 (Si₈₀C₈₀H₇₀), in a periodic cell of 12.30 by 21.30 Å at 90° (2.62 nm²) that is 22.5 Å high.", "dft": "Plane-wave PAW DFT in our DFT code, with a cutoff of 510 eV (around which the plane waves fade out), the single k-point (0.25, 0.25), Gaussian smearing of 0.02 eV and a dipole correction. Each gas is one molecule in a box, at the same cutoff. Structures were converged on r²SCAN+rVV10's own forces, to 0.03 eV/Å unless a doubt says otherwise, by our optimiser, in which a learned potential only chooses the next point. Each energy is then a single point with a search for lower electronic states, magnetic ones included. The values in HSE06-D3(BJ), rev-vdW-DF2, RPBE and ωB97M-V are such single points on r²SCAN+rVV10's structures, and not those methods' own minima or saddles. RPBE has no dispersion term, so can put a state that dispersion binds, as it does a large adsorbed molecule, far too high.", "search": "Paths were searched with the potential PET-MAD (PET-MAD-S 1.6, learned from r²SCAN without spin), with D3(BJ) added. From 2 choices of reacting atoms it relaxed 112 poses with the bonds half made, tried to climb from 19 of them to saddles, and drove the bonds from 10 other starts, and found 14 paths, repeats included. 2 of the lowest paths were then tried in DFT. The record gives one that runs downhill from the gas if there is one, and otherwise the lowest, preferring those without side reactions. Each saddle has a negative curvature in DFT, and was followed down on both sides. A lower path, or another reaction altogether, may exist. Any barrier between the gas and the path's start wasn't searched for in DFT.", "zero_point_terms": "They are harmonic, from the vibrations of 14 atoms at and around the reacting bonds, with all the others held. Each is for r²SCAN+rVV10's own states, and needn't suit a method whose value is between others. None is given for a value whose free molecule isn't wholly among those atoms."}, "known_errors": ["This sort of step missed our check against measurements. Against 3 measured activation energies of hydrides' and HCl's sticking on Si(001) and Ge(001), with zero-point terms added and the lowest of our mechanisms for each, r²SCAN+rVV10 was off by 0.33 eV on average (98% of their mean size), and too low in each. On the same structures the error was 0.26 eV (77%) in HSE06-D3(BJ), 0.21 eV (62%) in rev-vdW-DF2, 0.19 eV (57%) in RPBE. An apparent activation energy of sticking is only a rough measure of the saddle's energy from the gas.", "In 94 random steps of this kind, a second search with two to four times the tries found a path more than 0.1 eV lower, or one with no barrier, in 6, where barriers averaged 1.0 eV. Six slower ones hadn't ended, and neither search can find a mechanism that wasn't among its routes.", "On our structures, mostly of non-metals, VASP's single points repeated 133 of r²SCAN+rVV10's barriers to 0.008 eV on average (1% of their mean size), and 159 reaction energies to 0.012 eV (1%). A finer k-mesh moved such values by under 0.01 eV on average (under 1%), and by 0.17 eV at most.", "Energies are electronic ones, extrapolated to no smearing, with no zero-point, thermal or entropy terms and no spin–orbit coupling. They hold for this slab and coverage, and the slab's size wasn't varied for this case."], "doubts": ["Some of these results are doubtful; see the notes after them."], "reacting_bonds": {"site_and_mechanism": "B(CH₃)₂ goes to a surface Si atom and CH₃ to the other", "bonds_to_form": ["B231–Si18", "C232–Si19"], "bonds_to_break": ["B231–C232"]}, "outcome": "One saddle was found on the path.", "values": [{"quantity": "barrier", "definition": "The energy of the saddle less that of the path's start.", "eV": {"r²SCAN+rVV10": 0.26, "HSE06-D3(BJ)": 0.23, "rev-vdW-DF2": 0.3, "RPBE": 0.35, "ωB97M-V": 0.2}, "agreement": "The slab's 4 methods with dispersion span 0.10 eV, or 38% of r²SCAN+rVV10's value.", "zero_point_term_to_add_eV": {"r²SCAN+rVV10": -0.03}}, {"quantity": "saddle's energy from the gas", "definition": "The energy of the saddle less that of the reactants apart. It's negative where the saddle lies below the gas's level.", "eV": {"r²SCAN+rVV10": -0.79, "HSE06-D3(BJ)": -1.09, "rev-vdW-DF2": -0.91, "RPBE": 0.3, "ωB97M-V": -1.26}, "agreement": "The slab's 4 methods with dispersion agree on the sign, and span 0.47 eV, or 59% of r²SCAN+rVV10's value. RPBE, without dispersion, has the opposite sign to r²SCAN+rVV10."}, {"quantity": "reverse barrier", "definition": "The energy of the saddle less that of the path's end.", "eV": {"r²SCAN+rVV10": 1.64, "HSE06-D3(BJ)": 1.62, "rev-vdW-DF2": 1.5, "RPBE": 1.55, "ωB97M-V": 1.71}, "agreement": "The slab's 4 methods with dispersion span 0.21 eV, or 13% of r²SCAN+rVV10's value.", "zero_point_term_to_add_eV": {"r²SCAN+rVV10": -0.08}}, {"quantity": "adsorption energy", "definition": "The energy of the path's start less that of the reactants apart. It's negative where the gas binds. In that state Si18–B231 formed already, though none of the step's bonds has parted. Only places near the reacting sites were searched.", "eV": {"r²SCAN+rVV10": -1.05, "HSE06-D3(BJ)": -1.31, "rev-vdW-DF2": -1.21, "RPBE": -0.05, "ωB97M-V": -1.46}, "agreement": "The slab's 4 methods with dispersion agree on the sign, and span 0.41 eV, or 39% of r²SCAN+rVV10's value. RPBE, without dispersion, has the same sign as r²SCAN+rVV10."}, {"quantity": "reaction energy", "definition": "The energy of the path's end less that of the reactants apart. It's negative where the step releases energy. The product is the minimum in which this path ends, and may not be the lowest.", "eV": {"r²SCAN+rVV10": -2.43, "HSE06-D3(BJ)": -2.7, "rev-vdW-DF2": -2.41, "RPBE": -1.25, "ωB97M-V": -2.97}, "agreement": "The slab's 4 methods with dispersion agree on the sign, and span 0.56 eV, or 23% of r²SCAN+rVV10's value. RPBE, without dispersion, has the same sign as r²SCAN+rVV10."}], "rate_constants": {"about": "log₁₀ of rates in s⁻¹ over one saddle at one site, by harmonic transition-state theory. Each takes its method's energies, and r²SCAN+rVV10's quantum vibrations of the atoms that the zero-point terms cover, with those under 50 cm⁻¹ raised to that. The spread is that of the methods with dispersion. It isn't the whole error, since tunnelling, other paths, anharmonic motion and the other atoms' entropy are left out. None is given where a barrier is too low for the theory, or from a molecule that the method binds by under 3kT. They haven't been checked against measurements, and aren't rates of growth or etching.", "tables": [{"of": "From the path's start over the saddle. The molecule can desorb instead, so this doesn't rank gases by how readily they react.", "rates": [{"celsius": 1100, "log10_per_second": {"r²SCAN+rVV10": 12.3, "HSE06-D3(BJ)": 12.4, "rev-vdW-DF2": 12.1, "RPBE": null, "ωB97M-V": 12.5}, "spread_in_decades": 0.4}, {"celsius": 1350, "log10_per_second": {"r²SCAN+rVV10": 12.4, "HSE06-D3(BJ)": 12.5, "rev-vdW-DF2": 12.3, "RPBE": null, "ωB97M-V": 12.6}, "spread_in_decades": 0.3}, {"celsius": 1600, "log10_per_second": {"r²SCAN+rVV10": 12.5, "HSE06-D3(BJ)": 12.6, "rev-vdW-DF2": 12.4, "RPBE": null, "ωB97M-V": null}}]}, {"of": "Backwards from the path's end over the saddle.", "rates": [{"celsius": 1100, "log10_per_second": {"r²SCAN+rVV10": 7.2, "HSE06-D3(BJ)": 7.3, "rev-vdW-DF2": 7.7, "RPBE": 7.5, "ωB97M-V": 6.9}, "spread_in_decades": 0.8}, {"celsius": 1350, "log10_per_second": {"r²SCAN+rVV10": 8.1, "HSE06-D3(BJ)": 8.1, "rev-vdW-DF2": 8.5, "RPBE": 8.4, "ωB97M-V": 7.9}, "spread_in_decades": 0.6}, {"celsius": 1600, "log10_per_second": {"r²SCAN+rVV10": 8.7, "HSE06-D3(BJ)": 8.8, "rev-vdW-DF2": 9.1, "RPBE": 9.0, "ωB97M-V": 8.6}, "spread_in_decades": 0.5}]}]}, "notes": ["RPBE's values are less sure, since the program warned of the surface before the step (changed order)."], "states": {"about": "All of these are r²SCAN+rVV10's, unless a key names another method. An atom's number is its place in the cell, and a bonded neighbour is any atom within about 1.3 times the sum of the covalent radii, which at a saddle can be a mere contact. Energies count from the surface before the step, with any arriving gas far away. An imaginary wavenumber is from DFT's curvature along a direction that the optimiser's model gave, so its size is a lower limit. Stiff vibrations are the harmonic ones above 1300 cm⁻¹, of the atoms around the reacting bonds alone. Bader's charges are left out where their basins were doubtful, and on a slab with covalent bonds between like atoms, where their signs can mislead. Löwdin's are on another scale, and are too positive by the electrons that their orbitals miss, as their mean shows. Atoms' moments are Hirshfeld's. A slab's gap and edges are those of the whole thin slab at its k-points, surface states and underside included, so they aren't the material's own. Those points omit Γ, so they can overstate even the slab's gap, and serve only to compare states. Where a molecule has no bound empty level, its LUMO is a state of its box. The dipole is the whole cell's, and is positive where its positive end is on top.", "in_order": [{"state": "the surface before the step", "is": "a minimum", "bonded_neighbours_Å": {"Si18": "C1 1.87, C2 1.87, C46 1.88", "Si19": "C3 1.87, C2 1.87, C47 1.88"}, "bader_charges_e": {"Si18": 2.15, "Si19": 2.14}, "loewdin_charges_e": {"Si18": 0.81, "Si19": 0.81, "mean of all atoms": 0.04}, "moments_muB": {"cell": 2.0, "Si19": 0.6, "Si18": 0.6, "C2": 0.11}, "gap_eV": {"r²SCAN+rVV10": 1.71, "HSE06-D3(BJ)": 2.13}, "band_edges_from_the_vacuum_eV": {"r²SCAN+rVV10": {"highest_filled": -3.64, "lowest_empty": -1.94}, "HSE06-D3(BJ)": {"highest_filled": -3.94, "lowest_empty": -1.81}}, "dipole_e_Å": 2.48}, {"state": "the arriving gas", "is": "a molecule of BC₃H₉", "lengths_Å": {"B231–C232": 1.57}, "stiff_vibrations_per_cm": [1317, 1442, 1470, 2993, 3061, 3101], "bonded_neighbours_Å": {"B231": "C240 1.57, C236 1.57, C232 1.57", "C232": "H234 1.09, H235 1.09, H233 1.10, B231 1.57"}, "bader_charges_e": {"B231": 2.08, "C232": -0.67}, "loewdin_charges_e": {"B231": 0.45, "C232": -0.63, "mean of all atoms": 0.03}, "homo_lumo_gap_eV": {"r²SCAN+rVV10": 6.68, "HSE06-D3(BJ)": 7.56}}, {"state": "the path's start", "is": "a minimum", "energy_eV": -1.05, "lengths_Å": {"B231–Si18": 2.1, "C232–Si19": 2.7, "B231–C232": 1.66}, "stiff_vibrations_per_cm": [1390, 1474, 2424, 2995, 3054], "bonded_neighbours_Å": {"Si18": "C1 1.90, C2 1.91, C46 1.96, B231 2.10", "Si19": "C2 1.80, C3 1.83, C47 1.83, H235 1.86", "B231": "C240 1.63, C236 1.65, C232 1.66, Si18 2.10", "C232": "H233 1.10, H234 1.10, H235 1.16, B231 1.66"}, "bader_charges_e": {"Si18": 2.06, "Si19": 2.77, "B231": 1.43, "C232": -0.47, "sum over the atoms from the gas": -0.64}, "loewdin_charges_e": {"Si18": 0.89, "Si19": 1.19, "B231": -0.1, "C232": -0.48, "mean of all atoms": 0.03}, "gap_eV": {"r²SCAN+rVV10": 2.46, "HSE06-D3(BJ)": 3.11}, "dipole_e_Å": 2.11, "other_bonds_since_the_reactants": "Si19–H235 formed"}, {"state": "the saddle", "is": "a saddle", "energy_eV": -0.79, "lengths_Å": {"B231–Si18": 2.08, "C232–Si19": 2.2, "B231–C232": 1.84}, "angles_deg": {"C232–B231–Si18": 108, "B231–C232–Si19": 102}, "imaginary_wavenumber_per_cm": 444, "stiff_vibrations_per_cm": [1391, 1455, 2754, 3009, 3072], "bonded_neighbours_Å": {"Si18": "C2 1.89, C1 1.90, C46 1.94, B231 2.08", "Si19": "C2 1.81, C3 1.85, C47 1.86, C232 2.20", "B231": "C240 1.62, C236 1.63, C232 1.84, Si18 2.08", "C232": "H233 1.09, H234 1.10, H235 1.13, B231 1.84, Si19 2.20"}, "loewdin_charges_e": {"Si18": 0.9, "Si19": 1.23, "B231": -0.07, "C232": -0.67, "mean of all atoms": 0.03}, "gap_eV": {"r²SCAN+rVV10": 3.22, "HSE06-D3(BJ)": 3.83}, "dipole_e_Å": 2.27}, {"state": "the path's end", "is": "a minimum", "energy_eV": -2.43, "lengths_Å": {"B231–Si18": 2.05, "C232–Si19": 1.89, "B231–C232": 3.2}, "stiff_vibrations_per_cm": [1449, 1456, 3014, 3093, 3123], "bonded_neighbours_Å": {"Si18": "C1 1.89, C2 1.89, C46 1.92, B231 2.05", "Si19": "C2 1.87, C3 1.87, C232 1.89, C47 1.90", "B231": "C240 1.57, C236 1.58, Si18 2.05", "C232": "H234 1.09, H235 1.09, H233 1.10, Si19 1.89"}, "bader_charges_e": {"Si18": 2.68, "Si19": 2.9, "B231": 0.82, "C232": -0.72, "sum over the atoms from the gas": -1.28}, "loewdin_charges_e": {"Si18": 0.93, "Si19": 1.14, "B231": 0.13, "C232": -0.75, "mean of all atoms": 0.03}, "gap_eV": {"r²SCAN+rVV10": 2.97, "HSE06-D3(BJ)": 3.67}, "dipole_e_Å": 2.57}]}, "structures": {"about": "Positions in Å of the reacting groups and the atoms that hold them, with the vacuum along +z. The slab is periodic in its plane, so two bonded atoms may be printed a cell apart. The minima and saddles are r²SCAN+rVV10's.", "the path's start": "C1 1.55 9.73 13.13; C2 4.62 9.81 13.11; C3 7.69 9.71 13.14; Si18 3.10 8.76 12.62; Si19 6.12 9.08 12.45; C46 3.08 8.86 10.67; C47 6.15 8.88 10.63; B231 3.56 7.16 13.90; C232 5.22 7.01 13.92; H233 5.71 7.56 14.73; H234 5.58 5.98 13.96; H235 5.78 7.33 12.96; C236 3.10 7.78 15.35; H237 3.44 8.79 15.58; H238 2.01 7.78 15.46; H239 3.48 7.13 16.15; C240 2.88 5.69 13.75; H241 3.17 5.07 14.61; H242 1.78 5.73 13.76; H243 3.17 5.13 12.86", "the saddle": "C1 1.56 9.72 13.14; C2 4.61 9.88 13.10; C3 7.66 9.70 13.14; Si18 3.14 8.80 12.60; Si19 6.07 9.00 12.51; C46 3.08 8.86 10.66; C47 6.14 8.86 10.66; B231 3.80 7.23 13.78; C232 5.64 7.17 13.65; H233 6.15 7.55 14.55; H234 5.60 6.08 13.77; H235 6.43 7.09 12.86; C236 3.58 7.74 15.32; H237 3.93 8.74 15.58; H238 2.52 7.70 15.57; H239 4.08 7.05 16.01; C240 3.20 5.72 13.71; H241 3.62 5.09 14.51; H242 2.12 5.76 13.89; H243 3.34 5.19 12.77", "the path's end": "C1 1.52 9.77 13.12; C2 4.62 9.77 13.12; C3 7.70 9.76 13.12; Si18 3.07 8.84 12.58; Si19 6.15 8.87 12.57; C46 3.07 8.86 10.67; C47 6.15 8.86 10.67; B231 2.99 7.25 13.88; C232 6.18 7.26 13.57; H233 6.05 7.59 14.60; H234 5.39 6.54 13.36; H235 7.13 6.73 13.52; C236 2.97 7.77 15.37; H237 3.11 8.83 15.55; H238 1.98 7.50 15.79; H239 3.69 7.21 15.98; C240 2.83 5.70 13.74; H241 3.26 5.15 14.59; H242 1.74 5.52 13.80; H243 3.16 5.24 12.81"}, "notes_on_the_results": {"doubts": ["The total spin changes between the reactants apart and the path's start. The crossing between the spin states wasn't calculated, and may lie higher or slow the step.", "The single point of the surface before the step has a force of 0.11 eV/Å, where the run that made its structure had 0.02.", "The program warned of the electronic state or energy of the surface before the step (changed order)."]}, "run_times": ["relaxations with the learned potential PET-MAD and D3(BJ) (230 atoms): 50 s on 8 vCPUs (Intel Xeon).", "r²SCAN+rVV10 relaxation in our DFT code, with the learned potential PET-MAD choosing the steps, 6 runs (230 to 243 atoms): 86 to 458 s each on 16 vCPUs (AMD EPYC).", "r²SCAN+rVV10 single point in our DFT code, with a search for lower electronic states, 9 runs (230 to 243 atoms): 248 to 395 s each on 16 vCPUs (AMD EPYC).", "search for the step's paths with the learned potential PET-MAD and D3(BJ) (243 atoms): 4,378 s on 16 vCPUs (AMD EPYC).", "r²SCAN+rVV10 relaxation of a molecule in our DFT code, with the learned potential PET-MAD choosing the steps (13 atoms): 23 s on 8 vCPUs (AMD EPYC).", "r²SCAN+rVV10 single point of a molecule in our DFT code, with a search for lower electronic states (13 atoms): 23 s on 8 vCPUs (AMD EPYC).", "r²SCAN+rVV10 search for saddles and their ends in our DFT code, with the learned potential PET-MAD choosing the steps (243 atoms): 2,686 s on 16 vCPUs (AMD EPYC).", "rev-vdW-DF2 single point of a molecule in our DFT code, with a search for lower electronic states (13 atoms): 14 s on 8 vCPUs (AMD EPYC).", "RPBE single point of a molecule in our DFT code, with a search for lower electronic states (13 atoms): 8 s on 8 vCPUs (AMD EPYC).", "HSE06-D3(BJ) single point of a molecule in our DFT code, with a search for lower electronic states (13 atoms): 18 s on 8 vCPUs (AMD EPYC).", "ωB97M-V single point of a molecule in our DFT code, with a search for lower electronic states (13 atoms): 80 s on 8 vCPUs (AMD EPYC).", "rev-vdW-DF2 single point in our DFT code, with a search for lower electronic states (230 atoms): 230 s on 16 vCPUs (AMD EPYC).", "RPBE single point in our DFT code, with a search for lower electronic states (230 atoms): 151 s on 16 vCPUs (AMD EPYC).", "HSE06-D3(BJ) single point in our DFT code, with a search for lower electronic states (230 atoms): 31 s on one H200.", "ωB97M-V single point in our DFT code, with a search for lower electronic states (230 atoms): 98 s on one H200.", "rev-vdW-DF2 single points on 3 structures in our DFT code, with a search for lower electronic states (243 atoms): 400 s on 16 vCPUs (AMD EPYC).", "RPBE single points on 3 structures in our DFT code, with a search for lower electronic states (243 atoms): 320 s on 16 vCPUs (Intel Xeon).", "HSE06-D3(BJ) single points on 3 structures in our DFT code, with a search for lower electronic states (243 atoms): 89 s on one H200.", "ωB97M-V single points on 3 structures in our DFT code, with a search for lower electronic states (243 atoms): 283 s on one H200.", "r²SCAN+rVV10 force constants by finite differences in our DFT code, 4 runs (230 to 243 atoms): 1,206 to 1,942 s each on 16 vCPUs (AMD EPYC).", "r²SCAN+rVV10 force constants by finite differences in our DFT code (13 atoms): 209 s on 8 vCPUs (AMD EPYC)."]}